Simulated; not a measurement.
{"title": "A matched pair for the selective deposition of Ru: Ru(EtCp)(NC₄H₄), with no inhibitor, on Cu(111) and on SiOCH", "precursor": "Ru(EtCp)(NC₄H₄) [(ethylcyclopentadienyl)(pyrrolyl)ruthenium]", "co-reactant": "H₂ [hydrogen]", "series": ["Selective deposition: each precursor, with no inhibitor, on two surfaces. The first is bare Cu(111), and the second is methylated amorphous SiO₂ (a model of SiOCH), with 2.8 Si–CH₃ and 1.4 OH per nm²"], "method": "Plane-wave PAW DFT, on periodic slabs. Learned potentials quenched any glass and proposed the poses and paths, and r²SCAN+rVV10 refined the lowest, so it gives the structures, bond lengths and charges. The other functionals' energies are single points on those structures, with hybrids only where the slab has a gap. A lower pose or path may exist, and only a few sorts of first reaction were searched.", "known_errors": "Such calculations failed our test of whether they predict a measured selectivity. A kinetic rule, which we fixed beforehand, turned their energies into a call of growth on one surface, on the other, or with no selectivity. It was right for 22 of 50 published cases (44%), where always saying “no selectivity” is right for 25. Of the 25 selective cases it got 6 and had 3 backwards, and it called 9 of the other 25 selective. Where all the functionals agreed it was right for 19 of 38. On 24 further cases it got 11, as does that same guess. This tests the slabs, the energies and that rule together, and says nothing of any one energy's accuracy. The simpler comparisons of rates that are given here weren't tested themselves, and neither they nor the methods' agreement should be read as a forecast of whether or where a film grows. Each surface is one small, ideal patch, which is taken to stay as it is. A rate is that of the most reactive site that was found, however scarce, so a face with few such sites can seem as reactive as one with many. Steps, grain boundaries, dirt, later reactions, the precursor's decomposition in the gas and the growth of nuclei are left out, so a ratio of first steps' rates isn't a film's selectivity. This method's transition states missed our check against measurements: r²SCAN+rVV10 put 18 of 19, mostly of small molecules on silicon and metals, lower against the gas than experiments do, and was off by 0.38 eV on average (76% of their mean size, or 3.7 decades in a rate at 250 °C), and rev-vdW-DF2 by 0.30 eV (59%). A second check judged r²SCAN+rVV10's mean errors by pass marks that we fixed beforehand. Its measurements are mostly of small molecules, and its desorptions mostly of weakly bound ones, near 200 K. The 55 free-energy barriers to desorption from metals were 22% off, mostly too high, which passes, but is no better than guessing one value for all (rev-vdW-DF2 was 30% off, mostly too low, and misses). Without Au and Ag r²SCAN+rVV10's error is 32%, which would miss. The 31 on bare oxides and graphite were 18% off, which passes (rev-vdW-DF2 was 29% off, and misses). The 20 prefactors of desorption were 1.5 decades off, mostly too high, which only just passes, but is no better than guessing one value for all. The 16 free-energy barriers to a first reaction on metals were 26% off, mostly too low, which misses (rev-vdW-DF2 was 26% off, mostly too low, and misses). The 14 free-energy barriers to a layer's decomposition on metals were 51% off, mostly too high, which misses, and is no better than guessing one value for all (rev-vdW-DF2 was 50% off, and misses). The worst was four times too high, in a perfect layer that left its fragments no free site, and 3 more layers gave no value. The 10 chances that a precursor reacts at a collision were 4.2 decades off, too high in 8, which misses, and is no better than guessing one value for all (rev-vdW-DF2 was 4.0 decades off, too high in 8, and misses). About half of those references are our estimates from the dose that saturates a face, whereas the calculation is for its best site. The 12 chances that H₂ or CH₄ reacts at a collision with a metal were 1.6 decades off, too high in 12, which passes (rev-vdW-DF2 was 1.0 decades off, too high in 10, and passes). The 43 full layers' densities were 27% off, which misses. On metals the outcome was right for 42 of 43 molecules that react on heating, and 18 of 27 that leave whole, which misses. Another 5 of its slowest cases hadn't ended. No rate was checked for a precursor of Mo, Ru or Hf, on a native oxide, or for any precursor on a layer. The SiOCH slab may not be in its lowest form. ", "definitions": "Energies are electronic ones, in eV, with no zero-point term. A binding energy, a top and a reaction energy count from the surface and the molecule apart, and are negative where they lie lower. A reaction's top is its highest saddle, or what stands in for one, and its products may lie higher still. Its barrier is that top above the whole molecule's bound state, as it's given. No barrier was searched between that state and the gas or a path's start, so the desorption barrier is taken as the binding's size. A reaction's values are those of the site where its path was followed, and its product may lie lower at another. A table of the fastest reaction's rates takes each method's own fastest at each temperature. A star marks what is bound to the surface, and ·H a molecule or ligand that has taken up a hydrogen.", "rates": {"about": "Rates are by transition-state theory, from each named method's energies on r²SCAN+rVV10's structures, with a value for each temperature. The spread is the range of the methods' logarithms. rev-vdW-DF2 and optB88-vdW are close kin, so their agreement shows little. Gases are ideal, with their translation, rigid rotation, symmetry number and spin. Calculated vibrations are r²SCAN+rVV10's harmonic ones, of the whole molecule and of the surface's light atoms that it engages. A small imaginary one counts as real, and any under 50 cm⁻¹ is raised to that. Estimated vibrations come from a rule of ours, which turns a gas's rigid motions into soft vibrations and is fitted to calculated ones, so their prefactors are only typical ones. On 919 calculated states, most of them outside that fit, it misses the free energy's thermal part by 12% on average (about 13-fold in a rate at 280 °C), and by far more with bulky ligands, so it's shifted to match a like calculated state where there is one. Where H₂ meets a precursor's fragment, the estimate for a top or an added product is instead the median of the like calculated ones, which misses those by 7% on average. Every site is taken to cover 0.2 nm², to match the calculated one, to ignore its neighbours and to trap each molecule that strikes it while it's empty. Desorption follows from that by detailed balance. “At once” marks a constant over kT/h, about 10¹³ s⁻¹, where this theory fails and no spread is given. A reaction's rate is how fast an unreacted site is converted for good, if that were its only reaction. A product can fall back until its by-product leaves, or until a further step uses it up, which is assumed to take a second. Only the time that a site spends unreacted is counted, so a rate can exceed that step's. An H atom that splits off an arriving molecule on a metal is assumed not to return. The rate includes the wait for a molecule, so it can't exceed the collisions, and methods that all reach that limit may still differ on the barrier. Tunnelling, other conformers and a weakly bound molecule's free gliding are left out, so the spread isn't the whole error. These are single steps on an ideal face, and not rates of growth.", "celsius": [150, 250, 350], "pressures_Pa": {"precursor": 10, "co-reactant": 100}}, "surfaces": {"Cu(111)": {"is": "bare Cu(111)", "work_function_eV": {"r²SCAN+rVV10": 4.93}}, "SiOCH": {"is": "methylated amorphous SiO₂ (a model of SiOCH), with 2.8 Si–CH₃ and 1.4 OH per nm²", "note": "This is one patch of 1.5 nm² of one glass, whose sites differ from each other and from other patches'. It has strained small rings, and hollows about 5 Å deep. Its methyls are all on top, where a real low-k film also has them inside, and often pores.", "slab's_band_edges_from_the_vacuum_eV": {"r²SCAN+rVV10": {"highest_filled": -7.73, "lowest_empty": -1.43}, "HSE06-D3(BJ)": {"highest_filled": -8.57, "lowest_empty": -1.24}}}}, "precursor_on_the_clean_surfaces": {"Cu(111)": {"cell": "0.88 nm², 64 atoms before the gas, 4×4 k-points and 510 eV", "doubts": ["Some of these results are doubtful; see the notes after them."], "whole_molecule": {"held_by": "1 bond between its N and the face's Cu", "shortest_distances_Å": {"its N to the face's Cu": 2.03}, "bader_charge_of_the_bound_molecule_e": 0.01, "binding_energy_eV": {"r²SCAN+rVV10": -1.6, "rev-vdW-DF2": -1.3, "optB88-vdW": -1.49, "spread": "0.30 eV (19%)"}, "vibrations": "calculated", "desorption": {"log10_prefactor_per_second_at_250_C": 18.0, "log10_rate_constant_per_second": {"r²SCAN+rVV10": [0.0, 3.5, 5.8], "rev-vdW-DF2": [3.6, 6.4, 8.2], "optB88-vdW": [1.3, 4.5, 6.7], "spread": [3.6, 2.9, 2.4]}}}, "fastest_reaction_by_r²SCAN+rVV10_at_250_C": {"equation": "Ru(EtCp)(NC₄H₄) → C₁₁H₁₂NRu* + H*, by C–H scission", "doubts": ["Some of these results are doubtful; see the notes after them."], "sort": "scission of one of its C–H bonds", "lengths_at_its_top_Å": {"C–H, parting": 1.67}, "bader_charge_of_the_gas's_atoms_at_its_end_e": -0.7, "barrier_eV": {"r²SCAN+rVV10": 1.58, "rev-vdW-DF2": 1.82, "optB88-vdW": 1.94, "spread": "0.36 eV (23%)"}, "top_eV": {"r²SCAN+rVV10": -0.02, "rev-vdW-DF2": 0.52, "optB88-vdW": 0.45, "spread": "0.54 eV"}, "reaction_energy_eV": {"r²SCAN+rVV10": -1.42, "rev-vdW-DF2": -0.82, "optB88-vdW": -0.88, "spread": "0.60 eV (42%)"}, "vibrations": "calculated and estimated", "log10_prefactor_per_second_at_250_C": 13.7, "notes_on_the_results": {"doubts": ["By r²SCAN+rVV10 at 250 °C its H could return within a second, so its rate holds only if that H is carried off.", "On its path the molecule comes near its periodic image, so the values include that contact.", "Its reaction energy is that of a lower form of the product, to which no way was calculated."]}}, "other_reactions": [{"equation": "Ru(EtCp)(NC₄H₄) → Ru(EtCp)* + NC₄H₄*", "r²SCAN+rVV10": {"top_eV": -0.27, "reaction_energy_eV": -1.19}, "notes_on_the_results": {"doubts": ["At 250 °C its product mostly falls back."]}}, {"equation": "Ru(EtCp)(NC₄H₄) → Ru(NC₄H₄)* + EtCp*", "doubts": ["Some of these results are doubtful; see the notes after them."], "r²SCAN+rVV10": {"top_eV": 0.81, "reaction_energy_eV": -0.57}, "notes_on_the_results": {"doubts": ["Its saddle is very loose, or another motion's.", "On its path the molecule comes near its periodic image, so the values include that contact."]}}], "notes_on_the_results": {"doubts": ["The bound molecule comes within 3.0 Å of its periodic image, so its energy includes that contact.", "The lowest pose, at -1.85 eV in r²SCAN+rVV10, has one of the molecule's own bonds open. It isn't taken as the bound molecule, as a reaction's path opens such a bond on its way. That can be easy, and a molecule that settles in that pose is held more firmly, and may face higher barriers, than is given."]}}, "SiOCH": {"cell": "1.45 nm², 109 atoms before the gas, 1×1 k-points and 540 eV", "whole_molecule": {"held_by": "1 hydrogen bond between its N and the face's H", "shortest_distances_Å": {"its N to the face's H": 1.65}, "bader_charge_of_the_bound_molecule_e": 0.07, "binding_energy_eV": {"r²SCAN+rVV10": -1.06, "rev-vdW-DF2": -1.01, "optB88-vdW": -1.28, "HSE06-D3(BJ)": -1.19, "ωB97M-V": -1.08, "spread": "0.27 eV (25%)"}, "vibrations": "calculated", "desorption": {"log10_prefactor_per_second_at_250_C": 18.4, "log10_rate_constant_per_second": {"r²SCAN+rVV10": [7.0, 9.2, 10.6], "rev-vdW-DF2": [7.5, 9.6, 11.0], "optB88-vdW": [4.3, 7.0, 8.9], "HSE06-D3(BJ)": [5.3, 7.8, 9.5], "ωB97M-V": [6.7, 8.9, 10.4], "spread": [3.2, 2.6, 2.1]}}}, "fastest_reaction_by_r²SCAN+rVV10_at_250_C": {"equation": "O–H* + Ru(EtCp)(NC₄H₄) → O–Ru(EtCp)* + pyrrole", "doubts": ["Some of these results are doubtful; see the notes after them."], "sort": "exchange of its NC₄H₄ with the face's O–H", "lengths_at_its_top_Å": {"O–H, parting": 1.63, "H–N, forming": 1.06, "Ru–O, forming": 2.59}, "barrier_eV": {"r²SCAN+rVV10": 1.21, "rev-vdW-DF2": 1.17, "optB88-vdW": 1.1, "HSE06-D3(BJ)": 1.41, "ωB97M-V": 1.35, "spread": "0.31 eV (26%)"}, "top_eV": {"r²SCAN+rVV10": 0.15, "rev-vdW-DF2": 0.16, "optB88-vdW": -0.17, "HSE06-D3(BJ)": 0.21, "ωB97M-V": 0.27, "spread": "0.44 eV (293%)"}, "reaction_energy_with_the_by_product_in_the_gas_eV": {"r²SCAN+rVV10": 1.07, "rev-vdW-DF2": 0.98, "optB88-vdW": 0.75, "HSE06-D3(BJ)": 1.01, "ωB97M-V": 1.13, "spread": "0.38 eV (36%)"}, "the_same_with_the_product_settled_to_a_lower_form_which_the_rates_do_not_use_eV": {"r²SCAN+rVV10": 0.97, "rev-vdW-DF2": 0.88, "optB88-vdW": 0.6, "HSE06-D3(BJ)": 0.91, "ωB97M-V": 1.03, "spread": "0.43 eV (44%)"}, "desorption_barrier_of_the_by_product_eV": {"r²SCAN+rVV10": 1.31, "rev-vdW-DF2": 1.18, "optB88-vdW": 1.32, "HSE06-D3(BJ)": 1.19, "ωB97M-V": 1.22, "spread": "0.14 eV (11%)"}, "vibrations": "calculated", "log10_prefactor_per_second_at_250_C": 12.3, "notes_on_the_results": {"doubts": ["Its rate has the by-product leave before the product takes its settled form. If the two go together, the reaction may last more readily than its rate says, by up to 1.0 decades in r²SCAN+rVV10 at 250 °C."]}}, "other_reactions": [{"equation": "O–H* + Ru(EtCp)(NC₄H₄) → O–Ru(NC₄H₄)* + EtCpH", "r²SCAN+rVV10": {"top_eV": 1.32, "reaction_energy_with_the_by_product_in_the_gas_eV": 2.3}, "notes_on_the_results": {"doubts": ["A path with a saddle 0.12 eV lower was passed over, for its poorer product or its other stages."]}}]}}, "co_reactant_on_the_clean_surface": {"Cu(111)": {"cell": "0.88 nm², 64 atoms before the gas, 4×4 k-points and 510 eV", "whole_molecule": {"held_by": "no bond or hydrogen bond, going by distances", "shortest_distances_Å": {"its H to the face's Cu": 2.99}, "bader_charge_of_the_bound_molecule_e": -0.01, "binding_energy_eV": {"r²SCAN+rVV10": -0.04, "rev-vdW-DF2": -0.04, "optB88-vdW": -0.06, "spread": "0.02 eV"}, "vibrations": "calculated", "desorption": {"log10_prefactor_per_second_at_250_C": 11.4, "log10_rate_constant_per_second": {"r²SCAN+rVV10": [11.9, 11.8, 11.7], "rev-vdW-DF2": [12.0, 11.9, 11.8], "optB88-vdW": [11.8, 11.7, 11.6], "spread": [0.2, 0.2, 0.2]}}}, "fastest_reaction_by_r²SCAN+rVV10_at_250_C": {"equation": "H₂ → H* + H*", "doubts": ["Some of these results are doubtful; see the notes after them."], "sort": "scission of its H–H bond", "lengths_at_its_top_Å": {"H–H, parting": 0.91}, "bader_charge_of_the_gas's_atoms_at_its_end_e": -0.6, "barrier_eV": {"r²SCAN+rVV10": 0.37, "rev-vdW-DF2": 0.57, "optB88-vdW": 0.68, "spread": "0.31 eV (84%)"}, "top_eV": {"r²SCAN+rVV10": 0.33, "rev-vdW-DF2": 0.53, "optB88-vdW": 0.62, "spread": "0.29 eV (88%)"}, "reaction_energy_eV": {"r²SCAN+rVV10": -0.73, "rev-vdW-DF2": -0.38, "optB88-vdW": -0.28, "spread": "0.45 eV (62%)"}, "vibrations": "calculated", "log10_prefactor_per_second_at_250_C": 9.6, "notes_on_the_results": {"doubts": ["By r²SCAN+rVV10 at 250 °C its H could return within a second, so its rate holds only if that H is carried off.", "Its reaction energy is that of a lower form of the product, to which no way was calculated."]}}, "log10_rate_of_the_fastest_reaction_per_site_per_second": {"r²SCAN+rVV10": [0.7, 1.4, 1.8], "rev-vdW-DF2": [-1.7, -0.6, 0.2], "optB88-vdW": [-2.8, -1.5, -0.6], "spread": [3.5, 2.9, 2.4]}}}, "comparison": {"about": "These are calculated steps on ideal slabs, and no forecast of whether or where a film grows, even where the methods agree. A rule that we built on such steps called 22 of 50 published cases of selective deposition rightly (44%), where always saying “no selectivity” gets 25. What follows comes from the same states as the rates above. The precursor's uptake is how often an empty site gains it for at least a second. Where the bound molecule stays that long, every collision is assumed to count, less any that a calculated saddle before that state turns back. Otherwise it's the collisions times the chance of its likeliest reaction that leaves its central atom there. It has a range where a product can fall back or carry that atom off, or where the whole molecule, if it ignored its neighbours, would fill most sites but leaves within a second, as the further step that uses that state up takes a second or no time. Where r²SCAN+rVV10 has a by-product leave within that second, its calculated exit is the further step, and gives no range.", "log10_of_the_precursor's_uptake_on_Cu(111)_over_that_on_SiOCH": {"r²SCAN+rVV10": [13.9, "8.4 to 11.4", 6.5], "rev-vdW-DF2": ["3.6 to 12.8", "2.2 to 4.7", "1.4 to 3.4"], "optB88-vdW": ["2.9 to 10.0", "0.7 to 4.6", "0.0 to 3.3"], "spread": [11.0, 7.7, 6.5]}, "at_250_C": "By r²SCAN+rVV10, on Cu(111) the precursor is taken up by reacting (Ru(EtCp)(NC₄H₄) → C₁₁H₁₂NRu* + H*, by C–H scission), at about 10^1 s⁻¹, or at about 10^4 s⁻¹ if the whole molecule, which fills most sites but leaves within a second, is used up at once. On Cu(111) that holds only if the H that it loses doesn't return. On SiOCH the precursor is taken up by reacting (O–H* + Ru(EtCp)(NC₄H₄) → O–Ru(EtCp)* + pyrrole), at about 10^-7 s⁻¹. On SiOCH that reaction may have an easier way than the one that is given, so the rate may be too low. Its calculated uptake is at least tenfold faster on Cu(111) by r²SCAN+rVV10 and rev-vdW-DF2, but left undecided between the two by optB88-vdW."}, "run_times": {"about": "Measured hours of all the calculations that this pair draws on, most of which other records share. A card is a GPU.", "programs": ["dft", "dft", "PET-MAD-S 1.6.0", "dft-python", "simple-dftd3 1.7"], "r²SCAN+rVV10": {"core_hours": 1245.99, "card_hours": 0.07}, "rev-vdW-DF2": {"core_hours": 114.31}, "optB88-vdW": {"core_hours": 95.96}, "HSE06-D3(BJ)": {"core_hours": 64.42}, "ωB97M-V": {"core_hours": 223.42, "card_hours": 0.01}, "searches, and other runs": {"core_hours": 334.24, "card_hours": 0.16}}}